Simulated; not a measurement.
{"step": "IrF6* + SiH3* → IrF5* + SiH3F*", "face": "Ir(111)", "about": "Part of a network of reactions for the thermal atomic layer deposition of Ir on itself. The slab was cut from the crystal at rev-vdW-DF2's lattice (a = 3.859 Å), and is 11.1 Å thick, with its lowest 67% of atoms held. In rev-vdW-DF2's tests of this slab with Cl, CO and an adatom, a finer k-mesh than the energies' moved an energy of adsorption by up to 0.02 eV (1.0%), a wider cell (where the site was the same) by 0.05 eV (2.3%), and more held layers by 0.06 eV (2.9%), where the percentages are of those energies' mean size.", "method": "Plane-wave PAW DFT in our DFT code. rev-vdW-DF2 made the structures and vibrations, from starts that learned potentials proposed, and r²SCAN+rVV10, optB88-vdW and RPBE are single points on those structures. optB88-vdW is close kin to rev-vdW-DF2, so their agreement shows little, and RPBE has no dispersion, so it binds large fragments too weakly. A star marks what is adsorbed. Each fragment is alone in its cell on a clean face, where a film that grows is crowded and rough. Energies are electronic, with no zero-point energy unless they say so. The slab is Ir96, with its lowest 64 atoms held, in a cell of 1.03 nm² by 27.5 Å, with a dipole correction. Its k-mesh is 2×2 shifted for structures and 3×3 shifted for energies, which are extrapolated from a Gaussian smearing of 0.2 eV. Each energy had a search for lower electronic states. rev-vdW-DF2's also tested for a magnet, and the other methods have spin only where it found one. Reactants and products are each at their lowest found, and apart, from runs that aren't among those timed here. For a metal complex that any cycle doses, a whole silane, H2, O2, O3 and N2O, that is only among the forms in which it lands from the gas.", "search": "The learned potential PET-MAD began 36 scans and 80 guesses with the bonds half made, and refined the lowest.", "known_errors": ["Against 9 binding energies of H, O and small molecules on Ru, Rh and Ir, derived from measurements, the mean absolute error was 0.33 eV (29% of the mean size) in rev-vdW-DF2, 0.49 (43%) in r²SCAN+rVV10, 0.33 (29%) in optB88-vdW and 0.29 (25%) in RPBE. In rev-vdW-DF2, all of them were too strong. RPBE's error is mostly that of NH₃ and two alkanes, which it binds too weakly or not at all. In rev-vdW-DF2, 7 differences between them of over 0.2 eV (0.61 on average) were 25% off, and 100% had the right sign. So rev-vdW-DF2 missed our pass mark (0.2 eV and 25%, with differences under 50% off and 85% right in sign). Trends between faces are barely tested. No measured case had a halogen, a precursor or a large ligand, or was on Mo or a compound.", "In all 26 whole reactions that were checked against tabulated enthalpies (of metal halides, carbonyls and RuO₄), all four methods put the way from the gaseous precursor to the film too far uphill, by a mean 1.6 to 1.9 eV a molecule (47% to 57% of the mean size). Their spread doesn't show this error, and how it's shared among the steps is unknown.", "A random 162 steps were searched again on PET-MAD alone, about three times as hard and from another seed. In rev-vdW-DF2 its top was over 0.1 eV lower (about 14% of a typical barrier) in 24, and that much higher in 11. Only 10 of the lower ones were converged saddles that lead to the products, and those were at most 0.5 eV lower.", "As a test of the program alone, VASP made r²SCAN+rVV10 single points on the same structures for 1099 steps of smaller fragments without spin. Its barriers differed from our DFT code's by a mean 0.004 eV (0.6% of their mean size), and by at most 0.03."], "outcome": "Its barrier is unknown, which doesn't show that the step is slow. The search with the potential found no path from these reactants to these products.", "notes": ["SiH3F* has no energy, as it relaxed to SiHF* + 2 H*.", "IrF6* is taken as it lands from the gas, with no full bond from its Ir to the slab. A form with one may be much lower, and may be the one in which it lands on another face."], "run_times": ["a search for a fragment's poses with the learned potential PET-MAD (103 atoms): 430 s on 16 vCPUs (AMD EPYC).", "a search for a step's saddles with the learned potential PET-MAD (107 atoms): 1,224 s on 16 vCPUs (AMD EPYC)."]}